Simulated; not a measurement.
{"formula": "DyWO4Cl", "space_group": "C2/m", "property": "band gap under pressure", "method": {"name": "r²SCAN, from cells of slightly less and more volume with the shape and atoms relaxed, at 0 K", "program": "our DFT code", "known_error": "In our tests of r²SCAN on nine mostly stiff crystals without moments, the gap's dE/d ln V was on average 1.0 eV from the measured one and its dE/dP 7 meV per GPa, though a soft crystal's error per GPa can be many times that; none of those tests used our PAW files with 4f in the core."}, "notes": ["With 4f held in the core, the band edges are those of the other electrons, and the real crystal may have a 4f level between them.", "The slopes leave out spin–orbit coupling, which can change them.", "The remaining notes are on the crystal's structure and ground state.", "Dy is calculated as trivalent, with its 4f electrons held in the core, so their moment and levels are left out. Its PAW file is pslibrary's, regenerated with an added f projector that was set by agreement with VASP.", "The gap in r²SCAN is usually too narrow, but the 4f levels that are left out, above all Pr's and Tb's, can really lie inside a wide gap, and make the real one narrower still.", "The ground state's values with spin–orbit coupling are our DFT code's without it, plus the changes that VASP finds in r²SCAN, since our DFT code can't add it with our PAW files that hold 4f electrons in the core."], "caution": "Some of these results are doubtful; see the notes after them.", "values": {"gap_slope_with_pressure_meV_per_GPa": 4.1, "gap_slope_with_log_volume_eV": -0.33, "least_direct_gap_slope_with_log_volume_eV": -1.08, "hydrostatic_bulk_modulus_GPa": 79.0}, "structure": {"cell": {"a": 10.259, "b": 7.243, "c": 6.844, "beta": 107.53}, "sites": [["Dy", "4i", 0.2231, 0, 0.1132], ["W", "4i", 0.3631, 0, 0.733], ["O", "4i", 0.2968, 0, 0.4648], ["O", "4i", 0.4564, 0, 0.1948], ["O", "8j", 0.2005, 0.3095, 0.1552], ["Cl", "4i", 0.0095, 0, 0.7644]], "relaxed_in": "r²SCAN", "starting_structure": "a calculated one from the Materials Project"}, "ground_state": {"method": "r²SCAN", "program": "our DFT code", "energy_above_hull_meV_per_atom": 0, "band_gap_eV": 3.6, "band_gap_with_spin_orbit_eV": 3.56, "magnetic_order_without_4f_moments": "none"}, "notes_on_the_results": {"notes": ["With 2% less and more volume (steps of 0.02 in ln V), and the shape and atoms relaxed, the pressure changes by +1.64 and −1.52 GPa, which is a bulk modulus of 79.0 GPa. Each 1% of volume changes a by 0.21%, b by 0.35% and c by 0.41%, and the angles too.", "The r²SCAN gap changes by +10 meV when squeezed and by −3 meV when stretched, so dE/d ln V is −0.33 eV and dE/dP is 4.1 meV per GPa. The two sides differ, so that slope is rough.", "The least direct gap changes by +24 meV when squeezed and by −19 meV when stretched, so its dE/d ln V is −1.08 eV and its dE/dP is 13.6 meV per GPa.", "A slope of under 1 eV in the volume is within the method's error, so even its sign is unsure."]}, "run_times": {"this_property": ["Our DFT code, r²SCAN relaxation in a fixed cell, 9 runs (14 atoms, 180 k-points): from 17 s (3 steps) to 27 s (6 steps) on 16 vCPUs (AMD EPYC), summing to 3.1 min.", "Our DFT code, r²SCAN single point with band energies, 2 runs (14 atoms, 48 k-points, bands at 55 k-points): 7 to 9 s each on 16 vCPUs (AMD EPYC).", "Our DFT code, r²SCAN single point with band energies (14 atoms, 48 k-points, bands at 46 k-points): 16 s on 4 vCPUs (AMD EPYC).", "Together these used 55 vCPU-minutes."]}}